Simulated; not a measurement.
{"formula": "CeNi2P2", "space_group": "I4/mmm", "property": "altermagnetism and spin splitting", "method": {"name": "r²SCAN", "program": "dft", "known_error": "Its classing of a given order agreed with a second analysis for all 137 antiferromagnets in our tests, so it is as sure as the calculated order and structure."}, "notes": ["In the calculated order, spins are opposed in all of the Ce–Ce pairs at 3.91 Å and in none at 5.52 Å. The real crystal's pattern can be another.", "The remaining notes are on the crystal's structure and ground state.", "A real form can lie above another if it is made at high pressure or temperature. DFT can also misrank two forms, as r²SCAN puts rutile above anatase, and hcp Co above bcc.", "r²SCAN leaves the 4f electron of trivalent Ce at the Fermi level, which can make an insulator a metal. A partly filled 4f shell has several states in r²SCAN, and a calculation can end in one that is up to 0.1 eV per atom above the lowest.", "r²SCAN can give a metal moments that are too large, or that the real one lacks, and can choose the wrong order."], "caution": "The crystal's structure or ground state is in some doubt; see the notes after the results.", "values": {"is_altermagnet": false, "largest_spin_moment_within_a_sphere_μB": 0.7}, "structure": {"cell": {"a": 3.906, "c": 9.677}, "sites": [["Ce", "2a", 0, 0, 0], ["Ni", "4d", 0, 0.5, 0.25], ["P", "4e", 0, 0, 0.37]], "relaxed_in": "r²SCAN", "starting_structure": "a calculated one from the Materials Project"}, "ground_state": {"method": "r²SCAN", "program": "dft", "energy_above_hull_meV_per_atom": 35, "magnetic_order": "antiferromagnetic"}, "notes_on_the_results": {"notes": ["It isn't an altermagnet, since a translation takes one spin's atoms to the other's, which makes the two spins' bands the same at every k-point. None of the orders that were searched is one.", "The remaining notes are on the crystal's structure and ground state.", "The crystal lies 35 meV per atom above another structure of this formula, one built by analogy with a form of ThNi₂P₂, in space group Pnma."]}}